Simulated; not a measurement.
{"formula": "Rb3AcNb2O8", "space_group": "P-3m1", "property": "effective masses", "method": {"name": "r²SCAN without spin–orbit coupling or phonons, as the bare bands' conductivity masses, averaged over each edge's carriers at 300 K", "program": "The DFT code and BoltzTraP2 26.3.1"}, "notes": ["A carrier's mass is the harmonic mean over directions.", "The distance to the next band is the least at one k-point, among the states within 0.1 eV of the edge.", "The remaining notes are on the crystal's structure and ground state.", "In a wide-gap oxide of Ti, V, Nb, Ta, Mo or W, the gap in r²SCAN is typically 0 to 15% below the measured edge of absorption, by our tests."], "caution": "Some of these results are doubtful; see the notes after them.", "values": {"electron_mass_mₑ": 0.53, "electron_masses_by_direction_mₑ": {"in the ab plane": 0.49, "along c": 0.67}, "electron_density_of_states_mass_mₑ": 0.53, "effective_density_of_conduction_states_at_300_K_per_cm3": 9.7e+18, "conduction_bottom_at": "Γ", "distance_to_the_next_conduction_band_eV": 0.19, "hole_mass_mₑ": 7.5, "hole_masses_by_direction_mₑ": {"in the ab plane": 12, "along c": 4.2}, "hole_density_of_states_mass_mₑ": 13, "effective_density_of_valence_states_at_300_K_per_cm3": 1.1e+21, "valence_top_at": "M", "distance_to_the_next_valence_band_eV": 0.0}, "structure": {"cell": {"a": 6.426, "c": 8.069}, "sites": [["Rb", "1a", 0, 0, 0], ["Rb", "2d", "1/3", "2/3", 0.3207], ["Ac", "1b", 0, 0, 0.5], ["Nb", "2d", "1/3", "2/3", 0.7731], ["O", "2d", "1/3", "2/3", 0.995], ["O", "6i", 0.1765, 0.8235, 0.6884]], "relaxed_in": "r²SCAN", "starting_structure": "a calculated one from the Alexandria database"}, "ground_state": {"method": "r²SCAN", "program": "dft", "energy_above_hull_meV_per_atom": 21, "magnetic_order": "none"}, "notes_on_the_results": {"on_the_method": {"known_error": "We have no test on bands as narrow as its holes', whose masses depend strongly on the functional, and whose real carriers often hop as small polarons, while in our tests the electrons' masses of 12 semiconductors were 8% off HSE06's."}}, "run_times": {"this_property": ["r²SCAN single point with band energies (14 atoms, 36 k-points, bands at 31 k-points): 14 s on 4 vCPUs (AMD EPYC).", "r²SCAN single point with band energies, 4 runs (14 atoms, 36 k-points): from 9 s (bands at 63 k-points) to 27 s (bands at 320 k-points) on 16 vCPUs (AMD EPYC), summing to 79 s.", "BoltzTraP2, band interpolation and Boltzmann transport (14 atoms, 11 bands, 256 irreducible k-points): 6 s on 4 vCPUs (AMD EPYC).", "Together these used 22 vCPU-minutes."]}}